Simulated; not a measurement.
{"formula": "Np3HfZr2N6", "space_group": "C2/m", "property": "electric field gradients and quadrupole couplings", "method": {"name": "r²SCAN", "program": "dft", "known_error": "In our tests on 74 crystals, none a known magnet or with a U, 83 quadrupole couplings lay typically 10% from the measured ones, but small ones can be far off, and in four salts with nearly degenerate d orbitals Fe's Mössbauer splittings were mostly 1.6 to 3 times too large."}, "notes": ["The gradients are for atoms at rest. Vzz is the tensor's principal value of largest size. A coupling is the size of eQVzz/h, for the isotope's tabulated quadrupole moment Q (Stone, IAEA, INDC(NDS)-0833, 2021). A site's number counts its element's sites in the structure's order.", "Spin–orbit coupling is left out, which can move the gradients at and beside Np and Hf. In our tests it moved some heavy elements' by next to nothing, and Bi's in Bi₂Se₃ by over half.", "The gradients are those of the magnetic state, whose order, uneven filling of the orbitals or slight distortion can give a site a gradient or an asymmetry that the structure's symmetry forbids. Where it makes a site's atoms differ, the largest is given. An NQR line leaves out the hyperfine field of that order, which would split it.", "The remaining notes are on the crystal's structure and ground state.", "A partly filled 5f shell has several states in r²SCAN, and a calculation can end in one that is up to 0.1 eV per atom above the lowest, with another gap and another ranking of the magnetic orders. In our tests, r²SCAN's volumes for metals with moments on uranium, plutonium or americium ran from 6% too small to 15% too large.", "The ground state's moments on neptunium are the spins alone, without the orbital moments that spin–orbit coupling brings. The real moments on neptunium, and their order, may be quite different, and in many such metals they vanish.", "DFT can miss strong correlation in the 5f bands of neptunium, so the real states at the Fermi level may be quite different.", "r²SCAN can give a metal moments that are too large, or that the real one lacks, and can choose the wrong order."], "caution": "Some of these results are doubtful; see the notes after them.", "structure": {"cell": {"a": 5.764, "b": 9.986, "c": 5.895, "beta": 109}, "sites": [["Np", "2a", 0, 0, 0], ["Np", "4g", 0, 0.3321, 0], ["Hf", "2d", 0, 0.5, 0.5], ["Zr", "4h", 0, 0.1665, 0.5], ["N", "4i", 0.2473, 0, 0.7244], ["N", "8j", 0.2381, 0.3361, 0.7232]], "relaxed_in": "r²SCAN", "starting_structure": "a calculated one from the Alexandria database"}, "values": {"sites": {"Np1": {"Vzz_1e21_V_per_m2": null}, "Np2": {"Vzz_1e21_V_per_m2": null}, "Hf": {"Vzz_1e21_V_per_m2": 1.47, "asymmetry": 0.3, "isotope": "177Hf", "quadrupole_coupling_size_MHz": 120, "highest_NQR_line_MHz": 25.5}, "Zr": {"Vzz_1e21_V_per_m2": 0.87, "asymmetry": 0.15, "isotope": "91Zr", "quadrupole_coupling_size_MHz": 3.68, "highest_NQR_line_MHz": 1.1}, "N1": {"Vzz_1e21_V_per_m2": -0.19, "asymmetry": 0.97, "Vzz_axis": "along b", "isotope": "14N", "quadrupole_coupling_size_MHz": 0.094, "highest_NQR_line_MHz": 0.093}, "N2": {"Vzz_1e21_V_per_m2": 0.15, "asymmetry": 0.98, "isotope": "14N", "quadrupole_coupling_size_MHz": 0.076, "highest_NQR_line_MHz": 0.075}}}, "ground_state": {"method": "r²SCAN", "program": "dft", "energy_above_hull_meV_per_atom": 0, "magnetic_order": "antiferromagnetic"}, "notes_on_the_results": {"notes": ["In 10²¹ V/m², Vzz comes out as −23.2 (asymmetry 0.06) at Np1 and −22.8 (asymmetry 0.01) at Np2. That isn't given as a value, since the f shell may be partly filled, and this calculation can't be relied on for which of its orbitals are filled.", "By Löwdin's projections, N1's p orbital along the axis of Vzz holds 1.38 electrons, and the two across it 1.37 each on average; N2's p orbital along the axis of Vzz holds 1.37 electrons, and the two across it 1.38 each on average. These counts move charge from anions to cations, so they compare only between sites with like neighbours, and to about 0.03 electron. In our tests an imbalance of under 0.2 electron followed the gradient poorly.", "At Hf and Zr, a coarser mesh of k-points may change the gradient by up to a quarter, or by 0.04 × 10²¹ V/m² where it is small.", "Where the asymmetry is near 1, Vzz's sign and axis say little."]}, "run_times": {"this_property": ["r²SCAN single point with electric field gradients, 2 runs (24 atoms, spin-polarised): 2.4 min (300 k-points) and 5.4 min (675 k-points) on 16 vCPUs (AMD EPYC).", "r²SCAN single point (24 atoms, 324 k-points, spin-polarised): 2.5 min on 16 vCPUs (AMD EPYC).", "Together these used 2.7 vCPU-hours."]}}